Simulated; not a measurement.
{"formula": "Sc5ZrPd6", "space_group": "Immm", "property": "relaxed structure and formation energy", "method": {"name": "r²SCAN", "program": "dft", "known_error": "On alloys and other crystals with few anions or none in our tests, it missed measured formation enthalpies by 0.05 eV per atom and volumes by 1.5% on average. Its competing phases and elements may have used any of our builds. Put on one zero, their energies agreed within 0.13 meV per atom in nine of ten, but about one magnetic run in fifty ended in another state."}, "notes": ["A learned potential took the relaxation's first steps, and DFT finished it. No distortion of lower symmetry was looked for, except any that an order of spins or orbitals brings, so the crystal may be unstable against one.", "The hull is built from a list of measured and predicted phases of these elements, in the same method. Most of those were relaxed by a learned potential and then loosely by DFT, which in a few left the potential's cell as it was.", "In our tests the cohesive energies of 22 transition metals missed by 0.4 eV per atom on average, and a compound carries its elements' errors in proportion.", "The states at the Fermi level are averaged over about 0.1 eV.", "A label such as Sc1 counts that element's sites, in the structure's order.", "The formation energy is relative to hcp Sc (ferromagnetic in r²SCAN, unlike the real metal; the moments lower that metal by about 40 meV per Sc atom), ω-Zr (lower in r²SCAN than its usual form) and fcc Pd (ferromagnetic in r²SCAN, unlike the real metal; the moments lower that metal by about 10 meV per Pd atom).", "Our list of phases has no other structure of this formula, so none was compared."], "structure": {"cell": {"a": 4.675, "b": 6.615, "c": 14.019}, "sites": [["Sc", "2a", 0, 0, 0], ["Sc", "4i", 0, 0, 0.3303], ["Sc", "4j", 0.5, 0, 0.1659], ["Zr", "2d", 0.5, 0, 0.5], ["Pd", "4h", 0, 0.243, 0.5], ["Pd", "8l", 0, 0.253, 0.1648]], "relaxed_in": "r²SCAN", "before_relaxation": {"source": "a calculated one from the Alexandria database", "space_group": "Immm", "cell": {"a": 4.709, "b": 6.623, "c": 14.104}, "sites": [["Sc", "2a", 0, 0, 0], ["Sc", "4i", 0, 0, 0.3315], ["Sc", "4j", 0.5, 0, 0.1666], ["Zr", "2d", 0.5, 0, 0.5], ["Pd", "4h", 0, 0.246, 0.5], ["Pd", "8l", 0, 0.2511, 0.166]]}}, "values": {"formation_energy_eV_per_atom": -0.85, "energy_above_hull_meV_per_atom": 20, "cohesive_energy_eV_per_atom": 5.05, "band_gap_eV": 0.0, "states_at_fermi_level_per_eV_per_atom": 0.73, "unenhanced_sommerfeld_coefficient_mJ_per_K2_per_mol_of_atoms": 1.72, "density_g_per_cm3": 7.31, "volume_Å3_per_atom": 18.06, "magnetic_order": "none", "dimensions_of_bonding": 3, "is_polar": false, "nearest_neighbours_Å": {"Zr–Pd": 2.83, "Sc–Pd": 2.85}, "neighbours": {"Sc1": "8 Pd (4 at 2.85 and 4 at 2.89 Å), 4 Sc at 3.30 Å and 2 Zr at 3.31 Å", "Sc2": "8 Pd (4 at 2.85, 2 at 2.86 and 2 at 2.87 Å), 4 Sc (2 at 3.28 and 2 at 3.31 Å) and 2 Zr at 3.33 Å", "Sc3": "8 Pd (4 at 2.87 and 4 at 2.88 Å) and 6 Sc (2 at 3.28, 2 at 3.30 and 2 at 3.31 Å)", "Zr": "8 Pd (4 at 2.83 and 4 at 2.84 Å) and 6 Sc (2 at 3.31 and 4 at 3.33 Å)", "Pd1": "2 Zr at 2.84 Å, 6 Sc (2 at 2.87, 2 at 2.88 and 2 at 2.89 Å) and 5 Pd (1 at 3.21 and 4 at 3.29 Å)", "Pd2": "1 Zr at 2.83 Å, 7 Sc at 2.85 to 2.88 Å and 6 Pd at 3.27 to 3.35 Å"}, "lowest_mixture_of_other_formulas": [{"formula": "ScPd", "space_group": "Pm-3m", "share_of_atoms": 0.833, "formation_energy_eV_per_atom": -0.908, "structure_is_from": "the Materials Project"}, {"formula": "ZrPd", "space_group": "Cmcm", "share_of_atoms": 0.167, "formation_energy_eV_per_atom": -0.68, "structure_is_from": "the Materials Project"}], "energy_above_that_mixture_meV_per_atom": 20}, "notes_on_the_results": {"notes": ["No lower state came from starting with parallel spins."]}, "run_times": {"relaxation_and_ground_state": ["The learned potential PET-MAD, first guess at the structure, which DFT may not use (12 atoms): 13 s on 4 vCPUs (AMD EPYC).", "r²SCAN single point, 4 runs (12 atoms): from 11 s (144 k-points, light settings) to 21 s (144 k-points, spin-polarised, light settings) on 4 vCPUs (AMD EPYC), summing to 65 s.", "r²SCAN single point (12 atoms, 432 k-points): 13 s on 16 vCPUs (AMD EPYC).", "r²SCAN relaxation, 2 runs (12 atoms, 5 steps): 10 s (200 k-points) and 17 s (432 k-points) on 16 vCPUs (AMD EPYC).", "r²SCAN single point with band energies (12 atoms, 192 k-points, bands at 175 k-points): 15 s on 16 vCPUs (AMD EPYC).", "Together these used 20 vCPU-minutes."]}}